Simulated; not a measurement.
{"material": "amorphous Ge₃₆Se₄₂S₂₂", "family": "selector and phase-change alloys", "design": {"base": "Se", "second": "S", "second_percent": 22, "third": "Ge", "third_percent": 36, "fourth": null, "fourth_percent": 0}, "nominal_atomic_percent": {"Ge": 36.0, "S": 22.0, "Se": 42.0}, "method": "One cell of this glass, which learned potentials quenched from the melt and DFT then relaxed. One cell's values scatter about the glass's. The melts were cooled under a load, which was chosen to bring six trial glasses near their measured densities. So fast a quench leaves more disorder than a real glass has, and the composition may really crystallise or unmix. VASP then calculated the cells in r²SCAN+rVV10 at one k-point, without spin. A cell counts as relaxed if no force is over 0.15 eV/Å. A learned potential proposes how the ions follow a strain or a field, and directions in which it slides are pinned. That can leave one cell's modulus a fifth too high. The moduli are Voigt's averages, an upper bound. Neighbours are counted within 0.4 Å of the sum of their covalent radii but not across four-membered rings, and their means are over the atoms. The mean bond length averages each kind of bond's median. The formation energy is from the elements' crystals and molecules, whose runs had their own cutoff and k-meshes, with no correction. The electrons' responses are plain r²SCAN's. The spectrum is of independent electrons on a finer mesh, with the empty bands raised by HSE06's shift. Tauc's line is fitted where α is 100,000 to 400,000 per cm. The index is at 1550 nm, from that spectrum alone. The index leaves out the defects' absorption, below the Tauc gap or under 0.25 eV in r²SCAN. A nearly gapless cell's index can be a fifth from the others'.", "check_against_measurements": {"summary": "Against measurements on chalcogenide films and glasses, this method's mean error, and its root-mean-square error in a change, were: density 3% low and 4% (32 cases, and 1 with no value); Young's modulus 14% low and 20% (32 cases); index 7% high and 11% (18 cases); dielectric constant κ 4% high and 24% (8 cases, and 2 with no value); Tauc gap 22% low and 29% (27 cases). Over amorphous materials of all sorts, they were 1% high and 2% for 50 bond lengths, and 1% high and 13% for 53 coordination numbers. Between like materials the Tauc gap did no better than predicting no change. There were too few cases to judge dielectric constant κ. No formation energy or thermal conductivity was compared.", "properties": {"density": {"bar": "met", "least_change_taken_as_resolved": "10%"}, "Young's modulus": {"bar": "missed, with an error in a change of 20%, against a bar of 13% and 44% for predicting no change", "least_change_taken_as_resolved": "22%"}, "refractive index": {"bar": "missed, with an error in a change of 11%, against a bar of 3.5% and 22% for predicting no change", "least_change_taken_as_resolved": "13%"}, "mean bond length": {"bar": "missed, with an error in a change of 2.7% among films, against a bar of 2% and 22% for predicting no change", "least_change_taken_as_resolved": "4%"}, "mean coordination number": {"bar": "missed, with an error in a change of 13% (15% among films), against a bar of 10% and 69% for predicting no change", "least_change_taken_as_resolved": "17%"}}, "failed": {"Tauc gap, between like materials": "an error in a change of 29%, against a bar of 9% and 24% for predicting no change"}}, "atoms_in_the_cell": {"Ge": 36, "S": 22, "Se": 42}, "density_g_per_cm3": 3.865, "youngs_modulus_gpa": 19.198, "mean_coordination": 2.74, "mean_bond_length_angstrom": 2.339, "formation_energy_ev_per_atom": -0.234, "static_dielectric_constant": 8.477, "refractive_index": 2.43, "tauc_gap_ev": 1.795, "bulk_modulus_gpa": 15.61, "shear_modulus_gpa": 7.412, "electronic_dielectric_constant": 5.832, "hse06_gap_between_levels_at_gamma_ev": 1.851, "failures": [], "structure_from_the_learned_potential": {"cubic_cell_side_angstrom": 14.125, "positions_angstrom": {"Ge": [[8.066, 10.309, 10.769], [11.111, 0.736, 5.152], [13.397, 12.212, 4.446], [6.972, 11.946, 3.678], [3.463, 3.841, 3.891], [2.705, 6.742, 11.317], [5.153, 5.051, 6.689], [8.687, 7.634, 2.675], [7.192, 2.805, 12.823], [11.427, 7.568, 7.1], [8.93, 5.522, 8.171], [6.135, 9.995, 1.033], [1.989, 12.788, 7.059], [1.275, 0.806, 13.414], [4.3, 0.611, 12.592], [2.714, 13.111, 10.128], [4.511, 0.239, 4.858], [13.049, 0.917, 2.06], [2.088, 6.182, 2.605], [5.871, 8.753, 11.958], [13.613, 8.814, 5.582], [9.207, 13.281, 9.545], [4.818, 8.23, 3.676], [11.435, 11.195, 10.71], [12.9, 9.471, 12.628], [9.016, 4.305, 1.397], [2.566, 7.412, 7.884], [0.268, 7.451, 14.101], [1.873, 5.037, 8.305], [10.166, 10.361, 2.334], [12.558, 4.623, 8.636], [10.746, 2.219, 8.413], [7.824, 0.331, 6.907], [1.631, 12.01, 12.214], [10.13, 1.924, 0.278], [6.263, 5.082, 9.899]], "S": [[8.153, 12.483, 11.345], [8.558, 2.166, 1.844], [11.21, 12.746, 4.476], [11.053, 3.957, 0.49], [11.979, 0.838, 7.23], [2.37, 7.021, 13.477], [2.855, 8.239, 2.437], [13.989, 13.511, 12.539], [6.077, 9.709, 9.938], [13.933, 12.394, 6.602], [10.695, 4.188, 7.209], [2.942, 13.433, 13.952], [5.461, 4.55, 4.535], [2.438, 8.445, 9.921], [8.628, 12.456, 7.538], [9.151, 1.745, 12.396], [9.207, 7.36, 6.963], [0.129, 3.972, 7.37], [0.174, 9.684, 0.191], [12.124, 9.672, 7.032], [6.011, 3.019, 10.982], [4.738, 10.059, 13.39]], "Se": [[11.469, 13.47, 10.15], [3.692, 3.587, 7.851], [8.814, 1.341, 5.038], [1.811, 8.872, 6.162], [1.949, 0.58, 8.433], [12.383, 6.876, 9.186], [7.347, 4.12, 7.122], [3.423, 4.486, 1.611], [10.972, 10.779, 12.986], [12.684, 7.115, 12.525], [1.837, 5.305, 4.787], [4.837, 10.706, 2.898], [7.464, 4.958, 13.847], [12.237, 2.323, 3.808], [0.457, 13.401, 2.793], [5.505, 0.698, 7.047], [5.079, 6.469, 11.935], [2.593, 2.143, 11.981], [1.384, 4.923, 10.616], [0.366, 2.351, 0.84], [5.893, 1.338, 0.041], [7.934, 11.542, 1.297], [13.57, 10.017, 3.564], [8.502, 1.494, 9.065], [13.619, 10.327, 10.512], [10.3, 8.165, 1.117], [6.467, 7.664, 1.581], [8.706, 5.619, 10.454], [5.014, 13.527, 10.732], [3.179, 12.405, 5.05], [8.879, 9.31, 4.258], [8.884, 5.408, 3.475], [11.361, 14.1, 0.664], [12.577, 6.706, 5.233], [5.929, 0.046, 3.059], [2.953, 11.288, 8.568], [9.921, 9.943, 9.344], [13.951, 6.211, 1.898], [11.957, 3.013, 10.278], [4.9, 7.327, 7.319], [8.13, 8.867, 12.641], [2.692, 1.707, 4.479]]}}, "structure_relaxed_by_dft": {"cubic_cell_side_angstrom": 14.18, "positions_angstrom": {"Ge": [[8.122, 10.237, 10.83], [11.256, 0.795, 5.365], [13.403, 12.274, 4.582], [7.117, 12.045, 3.744], [3.564, 3.88, 3.828], [2.782, 6.831, 11.31], [5.263, 5.051, 6.671], [8.867, 7.683, 2.682], [7.076, 2.852, 12.93], [11.481, 7.535, 7.119], [9.102, 5.408, 8.278], [6.261, 10.067, 1.098], [1.997, 12.854, 7.068], [1.112, 0.686, 13.461], [4.186, 0.623, 12.68], [2.709, 13.233, 10.132], [4.489, 0.235, 4.808], [12.878, 0.872, 2.068], [2.203, 6.272, 2.54], [5.913, 8.766, 12.087], [13.657, 8.852, 5.618], [8.903, 13.333, 9.612], [4.931, 8.217, 3.671], [11.397, 11.256, 10.592], [12.942, 9.594, 12.585], [8.998, 4.278, 1.437], [2.633, 7.45, 7.88], [0.334, 7.617, 14.095], [1.909, 5.105, 8.307], [10.302, 10.447, 2.425], [12.688, 4.618, 8.696], [11.133, 1.871, 8.784], [7.721, 0.276, 7.063], [1.621, 12.031, 12.146], [9.998, 1.859, 0.258], [6.327, 5.139, 9.936]], "S": [[8.175, 12.365, 11.506], [8.471, 2.154, 1.883], [11.235, 12.823, 4.696], [10.989, 3.876, 0.454], [12.596, 1.296, 7.035], [2.452, 7.259, 13.463], [3.001, 8.327, 2.392], [13.941, 13.391, 12.572], [6.096, 9.674, 10.045], [14.017, 12.278, 6.725], [10.808, 4.094, 7.453], [2.843, 13.422, 13.986], [5.598, 4.453, 4.527], [2.603, 8.537, 9.895], [8.377, 12.377, 7.637], [8.999, 1.75, 12.435], [9.268, 7.27, 7.035], [0.181, 4.204, 7.247], [0.127, 9.853, 0.14], [12.114, 9.678, 7.03], [5.819, 3.208, 11.157], [4.838, 10.123, 13.535]], "Se": [[11.26, 13.528, 9.948], [3.7, 3.633, 7.757], [8.909, 1.287, 5.276], [1.804, 8.938, 6.2], [1.876, 0.605, 8.429], [12.486, 6.906, 9.188], [7.395, 4.086, 7.236], [3.51, 4.557, 1.543], [10.967, 10.83, 12.898], [12.806, 7.219, 12.537], [1.989, 5.405, 4.73], [4.979, 10.725, 2.998], [7.395, 4.97, 14.009], [11.984, 2.339, 3.681], [0.318, 13.546, 2.918], [5.394, 0.71, 6.961], [5.132, 6.495, 11.999], [2.401, 2.067, 12.029], [1.513, 4.974, 10.651], [0.209, 2.235, 0.817], [5.738, 1.404, 0.098], [8.038, 11.628, 1.311], [13.669, 10.109, 3.621], [7.943, 1.268, 9.223], [13.643, 10.461, 10.456], [10.518, 8.278, 1.176], [6.647, 7.733, 1.563], [8.736, 5.596, 10.557], [4.991, 13.642, 10.83], [3.042, 12.512, 4.959], [9.012, 9.334, 4.308], [9.014, 5.453, 3.486], [11.247, 14.078, 0.601], [12.63, 6.752, 5.205], [5.944, 14.141, 3.031], [3.102, 11.427, 8.557], [9.904, 9.857, 9.332], [14.122, 6.34, 1.834], [12.716, 3.048, 10.381], [4.962, 7.347, 7.218], [8.183, 8.821, 12.74], [2.726, 1.74, 4.289]]}}, "run_times": ["melt and quench on a learned NEP in LAMMPS, and an anneal on PET-MAD-S 1.6, 6 runs (100 atoms): 703 to 1,113 s each on 4 vCPUs (AMD EPYC, Intel Xeon).", "r²SCAN+rVV10 relaxation in VASP, 6 runs (100 atoms): 661 to 2,601 s each on 16 vCPUs (AMD EPYC, Intel Xeon).", "r²SCAN response to a field in VASP, 4 runs (100 atoms): 2,297 to 2,601 s each on 16 vCPUs (AMD EPYC).", "r²SCAN+rVV10 force constants in VASP, 3 runs (100 atoms): 608 to 938 s each on 16 vCPUs (AMD EPYC, Intel Xeon).", "r²SCAN+rVV10 elastic constants in VASP, 6 runs (100 atoms): 1,044 to 1,587 s each on 16 vCPUs (AMD EPYC, Intel Xeon).", "HSE06 levels in VASP, 4 runs (100 atoms): 151 to 277 s each on 16 vCPUs (AMD EPYC, Intel Xeon).", "r²SCAN optical spectrum in VASP, 4 runs (100 atoms): 635 to 812 s each on 16 vCPUs (AMD EPYC).", "r²SCAN+rVV10 force constants in VASP, with no result: 432 s on 16 vCPUs (AMD EPYC)."]}